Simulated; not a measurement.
{"formula": "LiSr2OsO6", "space_group": "Fm-3m", "property": "relaxed structure and formation energy", "method": {"name": "r²SCAN", "program": "dft", "known_error": "On oxides and halides in our tests, it missed measured formation enthalpies by 0.07 eV per atom and volumes by 1% on average. Its competing phases and elements may have used any of our builds. Put on one zero, their energies agreed within 0.13 meV per atom in nine of ten, but about one magnetic run in fifty ended in another state."}, "notes": ["A learned potential took the relaxation's first steps, and DFT finished it. No distortion of lower symmetry was looked for, except any that an order of spins or orbitals brings, so the crystal may be unstable against one.", "The values with spin–orbit coupling rest on a further run, with no atom moved and the spins started along c. All the others leave it out.", "The hull is built from a list of measured and predicted phases of these elements, in the same method. Most of those were relaxed by a learned potential and then loosely by DFT, which in a few left the potential's cell as it was.", "In our tests the cohesive energies of 22 transition metals missed by 0.4 eV per atom on average, and a compound carries its elements' errors in proportion.", "The states at the Fermi level are averaged over about 0.1 eV.", "The formation energy is relative to bcc Li, fcc Sr (ferromagnetic in r²SCAN, unlike the real metal; the moments lower that metal by about 8 meV per Sr atom), hcp Os and O₂ molecules.", "Our list of phases has no other structure of this formula, so none was compared.", "The relaxed crystal is itself among the listed phases, one from the Materials Project.", "Without a U, r²SCAN can turn an insulating oxide or halide with moments into a metal.", "The magnetic orders were compared without spin–orbit coupling, which is strong on Os, and can change which is lowest.", "r²SCAN can give a metal moments that are too large, or that the real one lacks, and can choose the wrong order."], "caution": "Some of these results are doubtful; see the notes after them.", "values": {"formation_energy_eV_per_atom": -2.238, "energy_above_hull_meV_per_atom": 0, "cohesive_energy_eV_per_atom": 5.27, "band_gap_eV": 0.0, "states_at_fermi_level_per_eV_per_atom": 0.34, "unenhanced_sommerfeld_coefficient_mJ_per_K2_per_mol_of_atoms": 0.8, "density_g_per_cm3": 6.49, "volume_Å3_per_atom": 11.99, "magnetic_order": "ferromagnetic", "kind_of_order_is_decided_in_this_method": true, "net_moment_μB_per_formula_unit": 1.0, "formation_energy_with_spin_orbit_eV_per_atom": -2.242, "band_gap_with_spin_orbit_eV": 0.0, "states_at_fermi_level_with_spin_orbit_per_eV_per_atom": 0.33, "dimensions_of_bonding": 3, "is_polar": false, "nearest_neighbours_Å": {"Os–O": 1.88, "Li–O": 2.04, "Sr–O": 2.77}, "neighbours": {"Li": "6 O at 2.04 Å [LiO₆ octahedron]", "Sr": "12 O at 2.77 Å [SrO₁₂ cuboctahedron]", "Os": "6 O at 1.88 Å [OsO₆ octahedron]", "O": "1 Os at 1.88 Å, 1 Li at 2.04 Å and 4 Sr at 2.77 Å"}, "shortest_distances_of_other_pairs_Å": {"Li–Sr": 3.39, "Sr–Os": 3.39, "Li–Os": 3.91, "Sr–Sr": 3.91}, "lowest_mixture_of_other_formulas": [{"formula": "Sr11Os4O24", "space_group": "I4_1/a", "share_of_atoms": 0.52, "formation_energy_eV_per_atom": -2.4, "structure_is_from": "the Materials Project"}, {"formula": "Li5OsO6", "space_group": "C2/m", "share_of_atoms": 0.24, "formation_energy_eV_per_atom": -1.854, "structure_is_from": "the Materials Project"}, {"formula": "Sr2OsO6", "space_group": "P-3", "share_of_atoms": 0.24, "formation_energy_eV_per_atom": -2.091, "structure_is_by_analogy": true}], "energy_above_that_mixture_meV_per_atom": -43}, "structure": {"cell": {"a": 7.827}, "sites": [["Li", "4a", 0, 0, 0], ["Sr", "8c", 0.25, 0.25, 0.25], ["Os", "4b", 0.5, 0.5, 0.5], ["O", "24e", 0.2603, 0, 0]], "relaxed_in": "r²SCAN", "before_relaxation": {"source": "a calculated one from the Materials Project", "space_group": "Fm-3m", "cell": {"a": 7.932}, "sites": [["Li", "4a", 0, 0, 0], ["Sr", "8c", 0.25, 0.25, 0.25], ["Os", "4b", 0.5, 0.5, 0.5], ["O", "24e", 0.2601, 0, 0]]}}, "notes_on_the_results": {"notes": ["Through its 6 O, Li shares faces with 8 Sr, and corners with 6 Os. Through its 12 O, Sr shares faces with 4 Li, 6 Sr and 4 Os, and corners with 12 Sr. Through its 6 O, Os shares faces with 8 Sr, and corners with 6 Li.", "The Os ions lie on a symmetry axis and, by a rough count from the net moment, may have their d level partly filled. Uniform strains that split it led to no clearly lower state, but no run started from a Jahn–Teller distortion that alternates from ion to ion. So r²SCAN could have missed a gap that needs such a distortion, or an order of the orbitals or charges."]}, "run_times": {"relaxation_and_ground_state": ["The learned potential PET-MAD, first guess at the structure, which DFT may not use (10 atoms): 16 s on 4 vCPUs (AMD EPYC).", "r²SCAN single point, 12 runs: from 3 s (10 atoms, 6×6×6 k-mesh, light settings) to 12 s (20 atoms, 108 k-points, spin-polarised, light settings) on 4 vCPUs (AMD EPYC), summing to 74 s.", "r²SCAN single point, 3 runs (spin-polarised): from 9 s (40 atoms, 128 k-points, light settings) to 24 s (20 atoms, 512 k-points) on 16 vCPUs, summing to 48 s.", "r²SCAN relaxation, 3 runs (spin-polarised): from 6 s (10 atoms, 7×7×7 k-mesh, 5 steps) to 27 s (40 atoms, 256 k-points, 6 steps) on 16 vCPUs (AMD EPYC), summing to 55 s.", "r²SCAN single point with band energies (10 atoms, 1,024 k-points, bands at 72 k-points, spin-polarised): 5 s on 16 vCPUs (AMD EPYC).", "r²SCAN single point with band energies (10 atoms, 1,024 k-points, bands at 5 k-points, spin-polarised): 7 s on 4 vCPUs (AMD EPYC).", "r²SCAN single point with density of states (10 atoms, 6×6×6 k-mesh, 12×12×12 k-mesh for the density of states, spin-polarised): 9 s on 4 vCPUs (AMD EPYC).", "r²SCAN+SOC single point with density of states (10 atoms, 6×6×6 k-mesh, 12×12×12 k-mesh for the density of states): 14 s on 16 vCPUs (AMD EPYC).", "Together these used 40 vCPU-minutes."]}}